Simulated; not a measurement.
{"formula": "WO(PO4)", "space_group": "Pna2_1", "property": "vacancy", "of": {"defect": "W vacancy", "charge": 0}, "method": {"name": "r²SCAN+U (U = 3 eV on W) supercell, relaxed in a fixed cell", "program": "dft", "known_error": ""}, "notes": ["Only the neutral defect was calculated, though in a crystal with a gap a charged one may cost less.", "The values leave out spin–orbit coupling.", "The remaining notes are on the crystal's structure and ground state.", "A real form can lie above another if it is made at high pressure or temperature. DFT can also misrank two forms, as r²SCAN puts rutile above anatase, and hcp Co above bcc.", "The gap in r²SCAN+U may be too narrow, but a U on Mo or W can also open a gap in a crystal that is really a metal.", "The magnetic orders were compared without spin–orbit coupling, which is strong on W, and can change which is lowest.", "r²SCAN+U can choose the wrong magnetic order, or give one to a crystal that really has none.", "A U can give moments to a compound with one d electron that really has none, as it does the metal SrVO₃, and VO₂, whose ions really pair."], "caution": "Some of these results are doubtful; see the notes after them.", "values": {"formation_energy_with_its_atom_put_in_its_element_eV": null, "element_as": null, "change_of_net_moment_muB": null}, "structure": {"cell": {"a": 11.301, "b": 6.602, "c": 5.256}, "sites": [["W", "4a", 0.0614, 0.1677, 0], ["P", "4a", 0.1558, 0.47, 0.4925], ["O", "4a", 0.0073, 0.0212, 0.3052], ["O", "4a", 0.0868, 0.667, 0.5157], ["O", "4a", 0.119, 0.3219, 0.7007], ["O", "4a", 0.1328, 0.3709, 0.2321], ["O", "4a", 0.213, 0.0133, 1.0199]], "relaxed_in": "r²SCAN+U (U = 3 eV on W)", "starting_structure": "a measured one from the Crystallography Open Database"}, "ground_state": {"method": "r²SCAN+U", "program": "dft", "energy_above_hull_meV_per_atom": 6, "magnetic_order": "ferromagnetic"}, "notes_on_the_results": {"notes": ["Those differ slightly, which adds to the error of any difference between the runs, and can by itself fail a check.", "Its energy isn't settled. Of the 72 atoms over 5.0 Å away, it moves 11 by more than the 0.5 Å that is allowed. The largest such move is O's 0.62 Å, so the supercell may be too small for it, or the crystal unstable. The crystal itself has a lower form, into which the defect lets it relax. With the atom put back, the supercell of 112 atoms relaxes to 2 meV per atom under the crystal, or 0.20 eV in all. There O has moved furthest, by 0.67 Å, and to within 0.1 Å the space group is P1. In a supercell of 112 atoms that repeats every 12.4 Å, the calculation gave 7.05 eV for the vacancy, against W's fitted energy. The vacancy is set against the supercell relaxed without it, which lies 0.20 eV under the undistorted crystal. The cell's net moment changed by −6.00 μB. A lone vacancy's energy in this crystal may be very different, so nothing here counts as a value. A learned potential (PET-OMat) gave DFT its first guess. Five further starting structures for DFT had a new bond or two between the vacancy's anions, or one anion moved into the empty site. Those gave no clearly lower form.", "The remaining notes are on the crystal's structure and ground state.", "The crystal lies 6 meV per atom above another structure of this formula, one from the Materials Project in space group P2_12_12_1."]}, "run_times": {"this_property": ["The learned potential PET-OMat, relaxations of a supercell with a vacancy (111 atoms, 1 defect position): 9.7 min on 16 vCPUs (AMD EPYC).", "r²SCAN+U relaxation in a fixed cell, 21 runs (9 k-points, spin-polarised): from 8.7 min (111 atoms, 18 steps) to 26 min (111 atoms, 38 steps) on 16 vCPUs (AMD EPYC), summing to 5.1 h.", "r²SCAN+U single point (28 atoms, 36 k-points, spin-polarised): 39 s on 4 vCPUs (AMD EPYC).", "r²SCAN+U single point, 10 runs (spin-polarised): from 27 s (28 atoms, 108 k-points) to 14 min (112 atoms, 3×3×3 k-mesh) on 16 vCPUs (AMD EPYC), summing to 50 min.", "r²SCAN+U relaxation in a fixed cell (111 atoms, 9 k-points, spin-polarised, 24 steps): 2.4 h on 16 vCPUs (AMD EPYC).", "Together these used 137 vCPU-hours.", "Its runs, timed or not, include those on the perfect crystal, but not any shared ones behind its element's energy."]}}